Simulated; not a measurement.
{"formula": "BaSr3O4", "space_group": "Pm-3m", "property": "surface energy and band edges", "of": {"face": "(1 0 0)", "terminations": ["BaSrO2, with Sr2O2 at 2.64 Å beneath it as cut", "Sr2O2, with BaSrO2 at 2.64 Å beneath it as cut"]}, "method": {"name": "r²SCAN on a slab, with HSE06 for the band edges that are marked so", "program": "dft", "known_error": "In our tests on ten faces, ionisation energies were on average 0.4 eV off in HSE06 and 0.8 in r²SCAN, and up to 1.1 and 1.7 too low (MgO), and seven faces' affinities 0.3 and 0.4 eV off on average, and up to 0.9 and 1.2; the surface energy is untested."}, "notes": ["The cut breaks 10.8 Sr–O (2.64 Å) and 3.6 Ba–O (2.64 Å) bonds per nm², for the two new faces together.", "The slab's two sides differ, so its energy and stress are their means, and any pair of numbers is in the order of the terminations.", "The slab is bare and stoichiometric. A learned potential (PET-OMat) chose its cut and starting positions, from which r²SCAN relaxed it, with its middle held. A reconstruction may have been missed.", "The remaining notes are on the crystal's structure and ground state.", "The gap in r²SCAN is typically 20 to 30% too narrow, by our tests."], "caution": "The crystal's structure or ground state is in some doubt; see the notes after the results.", "structure": {"cell": {"a": 5.272}, "sites": [["Ba", "1a", 0, 0, 0], ["Sr", "3c", 0, 0.5, 0.5], ["O", "1b", 0.5, 0.5, 0.5], ["O", "3d", 0.5, 0, 0]], "relaxed_in": "r²SCAN", "starting_structure": "a calculated one from the Materials Project", "slab": {"atoms": 32, "thickness_A": 21.1, "surface_cell": {"a": 5.27, "b": 5.27, "gamma": 90.0}}}, "values": {"mean_surface_energy_J_per_m2": 0.49, "ionisation_energy_eV": [2.78, 3.55], "electron_affinity_eV": [-0.16, 0.62], "ionisation_energy_hse06_eV": [3.39, 4.18], "electron_affinity_hse06_eV": [-0.54, 0.25], "mean_tensile_surface_stress_averaged_over_directions_N_per_m": 1.8, "outer_atoms_move_out_from_slab_middle_A": [{"Ba": 0.13, "Sr": -0.22, "O": -0.2}, {"Sr": -0.05, "O": {"least": -0.19, "greatest": 0.04}}]}, "ground_state": {"method": "r²SCAN", "program": "dft", "energy_above_hull_meV_per_atom": 43, "magnetic_order": "none"}, "notes_on_the_results": {"notes": ["The slab's lowest empty level lies 0.8 eV below the crystal's conduction band. It isn't counted as a state of the face, since it is bound by under 0.7 eV, if at all, and so probably spreads into the vacuum.", "The remaining notes are on the crystal's structure and ground state.", "Another structure of this formula, one from Alexandria in space group Cmmm, lies 17 meV per atom below the crystal."]}, "run_times": {"this_property": ["The learned potential PET-OMat, first guess at the structure, which DFT may not use (8 atoms): 8 s on 4 vCPUs (Intel Xeon).", "The learned potential PET-OMat, screening and relaxations of candidate slabs, 3 runs (at most 128 atoms): from 44 s (7 faces) to 48 s (1 face) on 16 vCPUs, summing to 2.3 min.", "r²SCAN single point, 9 runs (cell with vacuum): from 18 s (24 atoms, 9 k-points) to 2.4 min (64 atoms, 8 k-points) on 4 vCPUs, summing to 8.2 min.", "r²SCAN single point, 5 runs (8 k-points, cell with vacuum): from 25 s (40 atoms) to 74 s (64 atoms) on 16 vCPUs (Intel Xeon), summing to 4.1 min.", "r²SCAN single point, 4 runs: from 4 s (8 atoms, 80 k-points) to 13 s (24 atoms, 16 k-points, cell with vacuum) on 4 vCPUs, summing to 29 s.", "r²SCAN relaxation in a fixed cell (24 atoms, 16 k-points, cell with vacuum, 4 steps): 21 s on 4 vCPUs (Intel Xeon 6975P-C).", "r²SCAN relaxation in a fixed cell (32 atoms, 16 k-points, cell with vacuum, 6 steps): 49 s on 4 vCPUs (Intel Xeon 6975P-C).", "r²SCAN relaxation in a fixed cell, 6 runs (cell with vacuum): from 18 s (24 atoms, 12 k-points, 5 steps) to 2.1 min (64 atoms, 8 k-points, 6 steps) on 16 vCPUs (Intel Xeon), summing to 6.1 min.", "r²SCAN single point with band energies, 4 runs (cell with vacuum): from 17 s (32 atoms, 16 k-points, bands at 17 k-points) to 2.0 min (64 atoms, 8 k-points, bands at 18 k-points) on 16 vCPUs, summing to 4.7 min.", "r²SCAN single point with band energies (8 atoms, 54 k-points, bands at 1 k-point): 3 s on 4 vCPUs (Intel Xeon 6975P-C).", "HSE06 single point, 5 runs: from 6 s (8 atoms, 54 k-points) to 2.3 min (40 atoms, 6 k-points, cell with vacuum) on 16 vCPUs (Intel Xeon), summing to 5.0 min.", "Together these used 6.6 vCPU-hours.", "These runs were for 4 cuts of its faces together."]}}